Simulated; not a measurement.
{"property": "migration barrier of a dopant or an impurity", "host": "YOF", "host_structure": "rhombohedral", "guest": "Pt", "defect": "interstitial Pt", "charge": 0, "unpaired_electrons": 0, "choice_of_charge": "A rough first look in r²SCAN tried the charges +2, +1 and 0. This one was taken as the lowest of those over part of the gap. It needn't be the stable one at a given Fermi level.", "definition": "The highest point of the lowest path that was found on which the guest can travel without end in at least one direction, counted from the defect's lowest form (a form is a relaxed local minimum), at a fixed charge and spin. As for diffusion in equilibrium, the path needn't pass through that form, though a guest that starts there has to get out of it first. The guest may take a host atom's site while that atom stays beside it (within 3.3 Å for the lowest form, unless the path has a lower one, and about 4.7 Å on the way, or 0.3 Å more in the larger cell). It leaves out the energy to form the defect, and any trapping at others.", "method": "Plane-wave PAW DFT in our DFT code, on the host's r²SCAN lattice, with the supercell fixed and all atoms free. Forms were relaxed from many starts and joined by climbing-image elastic bands, in r²SCAN at 420 eV, in 96 sites with one mean-value k-point. The search then went on from its low forms and hops in 288 sites with the Γ point. In all it took 207 relaxations and 159 bands in r²SCAN. r²SCAN's barrier is from single points on the deciding structures, at 520 eV with one mean-value k-point. HSE06's adds to each of those the change from r²SCAN to HSE06 in the 96-site cell, where both relaxed the forms and the bands. HSE06 had no search of its own. The barrier has no spin polarisation. Single points at 420 eV, with the searches' k-points, then tested the lowest form and the highest saddle against r²SCAN's triplet and, if that lay under 2.5 eV above, against a start with opposite spins. Warnings about magnetism can come from those. There is no zero-point, thermal, spin–orbit or added dispersion term.", "known_errors": "Against measured barriers of interstitials, r²SCAN missed 13 in covalent semiconductors, mostly silicon, by 0.11 eV on average (at worst 0.75 too low); 5 of H, Li and He in TiO₂, SnO₂ and In₂O₃ by 0.42 eV on average (at worst 1.15 too low); and 10 loosely measured ones, most in nitrides, by 0.43 eV on average (at worst 1.15 too low). HSE06 did about as well. None was of a halogen or in HfO₂, ZrO₂ or Al₂O₃, and a measured barrier can include trapping or be along a harder direction. The search can miss a lower form or path. A second one, with other random starts and twice the effort, moved 3 of 97 barriers by over 0.1 eV. VASP, on the same structures, came within 0.02 eV of 18 r²SCAN barriers of closed-shell defects in hosts with a gap, on average, and 0.11 at worst.", "migration_barrier_eV": {"r2SCAN": 1.5, "HSE06": 1.53}, "r2SCAN_barrier_is_for_travel": "within the (0 0 1) plane", "directions": {"about": "These are r²SCAN's as relaxed, and those by extent count from form A. Directions and planes are in the conventional cell, and stand for their equivalents, which together may span more dimensions than one path does. All but the lowest had a lighter search, and so are upper bounds.", "r2SCAN_barriers_by_extent_of_travel_eV": {"within the (0 0 1) plane": 1.5, "in all three dimensions": 1.94}}, "path": {"about": "Structures and energies here are r²SCAN's as relaxed, before the final single points, and energies count from form A. A letter stands for all of a form's copies by symmetry, and a hop may be taken either way. Up to five of the lowest forms are listed, with those on the path. Other atoms than those named may lie well off their sites.", "forms": {"A": {"r2SCAN_energy_eV": 0.0, "is": "Pt between the sites. Nearest to the guest are 2 O at 2.07 to 2.08 Å."}, "B": {"r2SCAN_energy_eV": 0.66, "is": "Pt between the sites. Nearest to the guest are 2 O at 1.99 Å and 2 Y at 2.45 Å."}, "C": {"r2SCAN_energy_eV": 0.87, "is": "Pt between the sites. Nearest to the guest are 2 O at 2.11 Å and 4 O at 2.60 to 2.61 Å."}, "D": {"r2SCAN_energy_eV": 0.94, "is": "Pt between the sites. Nearest to the guest are 2 O at 1.97 Å and 2 Y at 2.45 Å."}, "E": {"r2SCAN_energy_eV": 1.07, "is": "Pt between the sites, with a displaced F atom 2.0 Å from it. Nearest to the guest are 1 O at 1.97 Å and 1 F at 2.03 Å."}}, "hops": [{"hop": 1, "between": ["C", "B"], "largest_moves": "Pt by 1.9 Å", "r2SCAN_energies_along_it_eV": [0.87, 0.99, 1.2, 1.5, 0.85, 0.66], "is_the_highest": true, "its_moments_or_occupations_change_on_the_way": true}], "a_sequence_of_hops_that_repeats": [1, 1], "at_the_highest_saddle": "Nearest to the guest are 2 O at 2.19 Å, 2 O at 2.47 Å and 2 Y at 2.55 Å.", "r2SCAN_top_of_the_lowest_path_found_that_passes_through_A_as_relaxed_eV": 1.83}, "r2SCAN_as_relaxed_by_sites_in_the_supercell_eV": {"96": 1.73, "288": 1.5, "96, for the larger cell's form and saddle": 1.73}, "structures": {"about": "The cells are the host's r²SCAN ones. The atoms are those within 4.5 Å of the guest, in Å from it, as r²SCAN relaxed them. The saddle needn't lie beside the lowest form.", "space_group": "R-3m (166)", "conventional_cell_ang": [[3.796, 0.0, 0.0], [-1.898, 3.288, 0.0], [0.0, 0.0, 18.905]], "supercell_ang": [[15.185, 0.0, 0.0], [7.593, 13.151, 0.0], [0.0, 0.0, 18.905]], "lowest_form": ["Pt 0.00 0.00 0.00", "O 0.00 0.00 -2.07", "O 0.00 0.00 2.08", "F -2.18 1.24 -0.69", "F 0.02 -2.51 -0.69", "F -2.16 -1.27 0.69", "F 2.16 1.27 -0.69", "F 2.18 -1.24 0.69", "F -0.02 2.51 0.69", "Y 2.00 -1.16 -1.70", "Y 0.00 2.31 -1.70", "Y 2.01 1.15 1.70", "Y -2.01 -1.15 -1.70", "Y 0.00 -2.31 1.70", "Y -2.00 1.16 1.70", "O 3.83 -0.01 -2.32", "O -1.90 3.33 -2.31", "O 1.93 3.31 2.32", "O -1.93 -3.31 -2.32", "O -3.83 0.02 2.32", "O 1.90 -3.33 2.32", "O 1.93 -3.32 -2.32", "O 1.90 3.33 -2.32", "O 3.84 0.02 2.32", "O -3.84 -0.02 -2.32", "O -1.91 -3.33 2.32", "O -1.93 3.32 2.32"], "highest_saddle": ["Pt 0.00 0.00 0.00", "O 1.63 -0.51 1.37", "O -0.37 -1.67 -1.37", "O -2.23 -0.61 0.86", "O 1.65 1.62 -0.86", "Y -0.34 -1.78 1.79", "Y 1.71 -0.59 -1.79", "F -0.48 0.55 2.69", "F -0.23 0.69 -2.69", "Y -2.30 -0.57 -1.53", "Y 1.64 1.71 1.53", "O -2.25 1.65 -0.89", "O -0.30 2.78 0.89", "Y -2.20 1.62 1.41", "Y -0.31 2.72 -1.41", "O -0.33 -3.77 0.84", "O 3.43 -1.60 -0.84", "Y -0.34 -3.84 -1.46", "Y 3.50 -1.63 1.46", "F 1.56 -2.86 2.57", "F 1.70 -2.78 -2.58", "F -0.32 -1.67 4.01", "F 1.61 -0.56 -4.01", "F -2.25 -2.77 2.56", "F 3.53 0.56 -2.56", "F -2.36 -2.81 -2.55", "F 3.61 0.64 2.55", "F 1.58 1.66 3.87", "F -2.22 -0.54 -3.87"]}, "warnings_in_any_run_including_those_set_aside": {"cutoff_below_recommended": "The cutoff of 420 eV is below the recommended 500 eV.", "changed_orbitals": "An atom's p, d or f electrons moved to other orbitals or atoms between two SCF runs.", "barrier_in_doubt": "The path is highest at an end point, so it has no barrier, to the accuracy of force_tolerance.", "neb_electronic_states": "The barrier may be based on energies from two different electronic states.", "neb_end_point": "The last end point is at least 0.280 eV higher than another geometry on the same side of the energy maximum, so the barrier from this end point is underestimated.", "lost_moment": "An atom or the cell lost its initial magnetic moment."}, "run_times": ["a first look at one charge, with several r²SCAN relaxations side by side, in our DFT code (97 atoms): 520 s on 16 vCPUs (AMD EPYC).", "a stretch of the search, which is many r²SCAN relaxations and elastic bands, in our DFT code, 7 runs (97 to 289 atoms): 548 to 7,079 s each on 16 vCPUs (AMD EPYC).", "r²SCAN single point, in our DFT code, 2 runs (97 atoms): 41 to 44 s each on 16 vCPUs (AMD EPYC).", "r²SCAN single point, at the higher cutoff and on the finer mesh, in our DFT code, 3 runs (289 atoms): 105 to 187 s each on 16 vCPUs (AMD EPYC, Intel Xeon).", "relaxations in r²SCAN and then in HSE06, in our DFT code (97 atoms): 90 s on 16 vCPUs (AMD EPYC).", "elastic bands in r²SCAN and then in HSE06, with their ends' relaxations, in our DFT code, 2 runs (97 atoms): 517 to 677 s each on 16 vCPUs (AMD EPYC).", "HSE06 single point, in our DFT code (97 atoms): 83 s on 16 vCPUs (AMD EPYC).", "r²SCAN single points that test a closed shell against spin-polarised states, in our DFT code (289 atoms): 317 s on 16 vCPUs (AMD EPYC).", "r²SCAN and HSE06 single points that test a closed shell against spin-polarised states, in our DFT code, 2 runs (97 atoms): 286 to 287 s each on 16 vCPUs (AMD EPYC)."]}